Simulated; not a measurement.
{"formula": "RbEuSiS4", "space_group": "P2_12_12_1", "property": "lattice thermal conductivity", "of": {"temperature_K": 600}, "method": {"name": "the phonons' Boltzmann equation with three-phonon, four-phonon and isotope scattering but none by electrons or spins, and wave-like tunnelling between branches, on forces from r²SCAN+rVV10", "program": "The DFT code, phono3py 4.13 and FourPhonon 1.3, with our own scripts for the force constants", "known_error": "In our test on six metals, against the lattice's part in published calculations that have the electrons' scattering, three came within 15% and three were about 2 to 4 times too high, and four carbides and nitrides that we checked for their high values were 4 to 9 times too high."}, "notes": ["The crystal is taken as perfectly ordered, and any mixing of its elements on one kind of site, as in a solid solution, would usually lower the conductivity, and greatly if their masses differ widely.", "The conductivity is a mean over directions, for the perfect lattice as it is at 0 K, whether or not that survives to this temperature.", "The force constants were fitted to the forces in 70 randomly displaced supercells, without the long-range forces of Born charges, which need a gap.", "The forces are those of the ferromagnetic state that was calculated, at 0 K. Heat that the spins carry is left out, and so is their scattering of phonons. That scattering would lower the lattice's part, above all where the spins are disordered.", "The strongest bonds set the cubic forces' share, which says little of a loosely held atom.", "The carriers' medians are weighted by the heat that each mode carries, and that of the free path needn't be the product of the other two. These medians follow whichever modes still carry the heat, so more scattering can raise them.", "The carriers' speed along a direction is only its part that way, and the figures that name no direction are of the mean.", "Branches are counted from the lowest at each wavevector.", "The phonons' mesh has 189 wavevectors, and a listed mode's share of the heat is that of all its equivalent wavevectors together. The modes nearest Γ also stand for the longer waves that the mesh misses, so their shares, and those of the lowest frequencies, depend on the mesh. The four-phonon rates are sampled at random, so the lifetime and share of a mode that is scattered mostly that way can be far off.", "Tunnelling between branches is in the conductivity, and is left out of the shares of the heat and of the medians.", "An element's sites are numbered in the order in which the structure lists them.", "The heat capacity and the diffusivity too are the vibrations' alone.", "The supercells' electrons are smeared by 0.2 eV, which weakens any anomaly that comes from the Fermi surface.", "Wavevectors q are in the reciprocal axes of the conventional cell.", "The remaining notes are on the crystal's structure and ground state.", "r²SCAN can make the volume of a compound of divalent Eu 5% too small. It also binds trivalent Eu too weakly, by about 0.6 eV for each Eu atom beyond its usual error, in our test against measurement."], "caution": "Some of these results are doubtful; see the notes after them.", "structure": {"cell": {"a": 6.486, "b": 6.684, "c": 16.856}, "sites": [["Rb", "4a", 0.0253, 0.0064, 0.0329], ["Eu", "4a", 0.2122, 0.0327, 0.7764], ["Si", "4a", 0.2141, 0.5143, 0.1612], ["S", "4a", 0.0418, 0.0147, 0.4153], ["S", "4a", 0.0687, 0.2544, 0.6392], ["S", "4a", 0.1113, 0.7527, 0.6484], ["S", "4a", 0.1129, 0.5611, 0.2797]], "relaxed_in": "r²SCAN+rVV10", "starting_structure": "a calculated one from the Materials Project"}, "values": {"conductivity_W_per_m_K": 0.45, "conductivity_by_axis_W_per_m_K": {"a": 0.51, "b": 0.58, "c": 0.27}, "isotopically_pure_conductivity_W_per_m_K": 0.46, "conductivity_in_100_nm_grains_W_per_m_K": 0.41, "conductivity_by_axis_within_one_100_nm_grain_W_per_m_K": {"a": 0.47, "b": 0.52, "c": 0.25}, "frequency_below_which_heat_is_carried_in_100_nm_grains_cm-1": {"50%": 31, "90%": 66}, "percent_of_heat_by_the_lowest_three_branches_in_100_nm_grains": 59, "lattice_thermal_diffusivity_mm2_per_s": 0.3, "isochoric_heat_capacity_MJ_per_m3_K": 1.54, "heat_carriers": {"median_free_path_nm": 9.3, "median_speed_km_per_s": 1.8, "median_lifetime_ps": 4.4, "percent_of_heat_capacity_that_carries_half_the_heat": 0.61}, "heat_carriers_along_the_best_direction": {"median_speed_km_per_s": 1.5, "median_lifetime_ps": 4.3, "percent_of_heat_capacity_that_carries_half_the_heat": 0.45}, "heat_carriers_along_the_worst_direction": {"median_speed_km_per_s": 1.2, "median_lifetime_ps": 7.0, "percent_of_heat_capacity_that_carries_half_the_heat": 0.21}, "frequency_below_which_heat_is_carried_cm-1": {"50%": 29, "90%": 62}, "percent_of_heat_by_frequency_cm-1": {"0 to 20": 23, "20 to 40": 53, "40 to 60": 14, "60 to 80": 5, "80 to 100": 1, "100 to 120": 0, "over 120": 5}, "percent_of_heat_by_branch": {"1": 21, "2": 26, "3": 16, "4": 8, "5": 11, "6": 2, "7 to 84": 16}, "modes_that_carry_the_most_heat": [{"branch": 3, "at": "q = (1/9, 0, 0)", "equivalent_wavevectors": 2, "frequency_cm-1": 21, "speed_km_per_s": 3.3, "lifetime_ps": 14, "percent_of_heat": 4.4}, {"branch": 3, "at": "q = (0, 1/7, 0)", "equivalent_wavevectors": 2, "frequency_cm-1": 25, "speed_km_per_s": 3.4, "lifetime_ps": 8.8, "percent_of_heat": 3.9}, {"branch": 2, "at": "q = (1/9, 1/7, 0)", "equivalent_wavevectors": 4, "frequency_cm-1": 20, "speed_km_per_s": 2.0, "lifetime_ps": 13, "percent_of_heat": 3.3}, {"branch": 2, "at": "q = (1/9, 0, 1/3)", "equivalent_wavevectors": 4, "frequency_cm-1": 18, "speed_km_per_s": 1.9, "lifetime_ps": 14, "percent_of_heat": 3.0}, {"branch": 1, "at": "q = (1/9, 1/7, 1/3)", "equivalent_wavevectors": 8, "frequency_cm-1": 22, "speed_km_per_s": 1.8, "lifetime_ps": 7.3, "percent_of_heat": 2.7}, {"branch": 2, "at": "q = (0, 1/7, 0)", "equivalent_wavevectors": 2, "frequency_cm-1": 15, "speed_km_per_s": 2.0, "lifetime_ps": 16, "percent_of_heat": 2.6}, {"branch": 2, "at": "q = (1/9, 1/7, 1/3)", "equivalent_wavevectors": 8, "frequency_cm-1": 23, "speed_km_per_s": 1.9, "lifetime_ps": 6.3, "percent_of_heat": 2.5}, {"branch": 2, "at": "q = (0, 1/7, 1/3)", "equivalent_wavevectors": 4, "frequency_cm-1": 20, "speed_km_per_s": 2.0, "lifetime_ps": 9.6, "percent_of_heat": 2.5}], "heat_capacity_weighted_anharmonic_linewidth_percent_of_frequency": 6.2, "that_linewidth_without_four_phonon_scattering_percent": 4.1, "cubic_forces_at_classical_thermal_displacements_percent_of_harmonic": 28, "four_phonon_percent_of_heat_carrying_phonons_scattering": 20, "tunnelling_percent_of_conductivity": 30}, "ground_state": {"method": "r²SCAN+rVV10", "program": "dft", "energy_above_hull_meV_per_atom": 0, "magnetic_order": "ferromagnetic", "kind_of_order_is_decided_in_this_method": false}, "notes_on_the_results": {"notes": ["In r²SCAN+rVV10 the crystal has no gap, or one of under 0.1 eV. Heat that electrons carry, which is most of a good metal's, is left out, and so is their scattering of phonons. In our test, InAs, InSb and black phosphorus, whose calculated gaps are under 0.1 eV, came within 13% of their measured conductivities. Cu, TiC and θ-TaN came within 15% of the lattice's part in published calculations that have that scattering, but W was 4 times as high. Al was about 2 to 3.5 times as high as published even without it. TiN, HfN, TaC and NbC, which were checked for their high values, were 4 to 9 times as high as published lattice parts.", "The conductivity would be 20% higher without four-phonon scattering, and unchanged in the relaxation-time approximation.", "Our own correction for the longest sound waves, which phono3py's mesh samples poorly, gives 12% of the conductivity.", "The grains' walls are taken to scatter every phonon. The conductivity in grains includes 0.14 W/(m K) of tunnelling, which was calculated again with the walls' scattering added to the modes' widths. The values by axis within one grain include tunnelling.", "Tunnelling isn't calculated again for the mean values without four-phonon scattering and with one isotope of each element, but is held at 0.14 W/(m K).", "By the fitted force constants, the lowest optical mode at Γ is 21 cm⁻¹, moving the atoms mostly along a, with 51% of its kinetic energy on Eu and 40% on S (10% on S1 and 10% on S4); and the lowest mode of the waves that double the cell, at q = (0, 0, 1/2), is 14 cm⁻¹, moving the atoms mostly along a, with 42% of its kinetic energy on Eu, 35% on S and 16% on Rb. Under 40 cm⁻¹ the fit can be off by tens of cm⁻¹, and can hide a weak instability. A mode can be low because its atoms are heavy, so these shares needn't show which atom is held most loosely.", "At 600 K its phonons are strongly damped. Heat then also shifts their frequencies, which is left out, and can change the value by a third or more.", "A separate calculation of its harmonic spectrum, by frozen waves, found no imaginary mode at its own wavevectors.", "The remaining notes are on the crystal's structure and ground state.", "Learned potentials relaxed some other structures of this formula and put them higher, and DFT didn't calculate them, so one may still be lower.", "Its Eu has a moment of about 6 μB, which marks it as trivalent, or nearly so. The real trivalent ion has no moment in its ground state, since its orbital moment, which is left out here, cancels its spin. r²SCAN+rVV10 also puts its one empty majority-spin 4f level at or just above the Fermi level, which closes any real gap or makes it far too narrow.", "The magnetic order is undecided, since the lowest states are too close to rank with confidence.", "r²SCAN puts europium's filled 4f states too high, which often closes a gap, and then makes its magnetic order unreliable. In that functional the crystal's electrons nearly fill whole bands, so the real one may well be a semiconductor.", "r²SCAN+rVV10 can choose the wrong magnetic order in a metal."]}, "run_times": {"this_property": ["Drawing of randomly displaced supercells: 3 s on 4 vCPUs (AMD EPYC).", "r²SCAN+rVV10 single point, 74 runs (spin-polarised): from 76 s (84 atoms, 12 k-points) to 10 min (140 atoms, 20 k-points) on 16 vCPUs, summing to 3.9 h.", "phono3py and FourPhonon, phonon Boltzmann transport with three-phonon scattering and randomly sampled four-phonon processes, after a fit of force constants to given forces (28 atoms, 189 three-phonon q-points): 7.6 min on 16 vCPUs (AMD EPYC).", "Together these used 65 vCPU-hours."]}}